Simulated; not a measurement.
{"formula": "InAs0.489Sb0.511", "space_group": "F-43m", "property": "random alloy", "of": {"alloy": "InAs1-xSbx", "x": 0.511}, "method": {"name": "r²SCAN+rVV10 on a special quasirandom cell of 90 atoms, at 0 K and without the entropy of mixing; the gap is HSE06's without spin–orbit coupling, self-consistent on one k-point, plus what a dense mesh adds in the end members, and with degenerate band edges averaged", "program": "The DFT code, and icet 4.0 for the arrangement", "known_error": "In our tests on 14 alloys of tetrahedral semiconductors, the gap (with spin–orbit coupling, where that was calculated) was on average 0.2 eV narrower than the measured one (mostly at low temperature); outside the nitrides the bowing was on average 0.1 eV off, and usually too small; and six alloys' interaction parameters lay on average 0.03 eV from those fitted to phase diagrams, usually above."}, "notes": ["The distances are means over each shared site's 4 nearest atoms.", "The formation energy is relative to fcc In, grey As and rhombohedral Sb.", "Our list of phases has no other structure of this formula, so none was compared."], "values": {"band_gap_eV": 0.23, "band_gap_with_spin_orbit_eV": 0.06, "gap_type": "direct", "valence_top_at": "Γ", "conduction_bottom_at": "Γ", "bowing_at_this_x_eV": 0.67, "end_members_gaps_in_this_structure_eV": {"InAs": 0.43, "InSb": 0.37}, "mixing_energy_meV_per_atom": 16.8, "interaction_parameter_eV_per_shared_site": 0.134, "formation_energy_eV_per_atom": -0.262, "density_g_per_cm3": 5.66, "volume_Å3_per_atom": 31.33, "volume_above_vegards_law_percent": -0.1, "mean_nearest_neighbour_distances_Å": {"In–As": 2.66, "In–Sb": 2.8}}, "structure": {"cell": {"a": 6.305}, "sites": [["In", "4a", 0, 0, 0], [{"As": 0.489, "Sb": 0.511}, "4c", 0.25, 0.25, 0.25]], "relaxed_in": "r²SCAN+rVV10", "starting_structure": "one between the relaxed InAs and InSb, both begun in the structure of InAs, which is a measured one from the Crystallography Open Database"}, "ground_state": {"method": "r²SCAN+rVV10", "program": "dft", "energy_above_hull_meV_per_atom": 17}, "notes_on_the_results": {"notes": ["The gap with spin–orbit coupling is HSE06's, less the 0.17 eV by which the coupling raises the valence top in r²SCAN+rVV10 in this cell.", "r²SCAN+rVV10's own gap comes to 0.08 eV, which is too near zero to be told.", "The structure is the supercell's average, in InAs's symmetry, and the atoms lie up to 0.25 Å from its sites. A learned potential took the relaxation's first steps, and DFT finished it."]}, "run_times": {"this_property": ["The learned potential PET-MAD, first guess at the structure, which DFT may not use, 2 runs (2 atoms): 10 to 11 s each on 4 vCPUs.", "r²SCAN+rVV10 single point, 10 runs (2 atoms): from 1 s (6×6×6 k-mesh, light settings) to 12 s (6×6×6 k-mesh, spin-polarised) on 4 vCPUs, summing to 44 s.", "r²SCAN+rVV10 relaxation, 2 runs (2 atoms, 4 steps): 8 s (11×11×11 k-mesh) and 22 s (12×12×12 k-mesh) on 4 vCPUs.", "r²SCAN+rVV10 relaxation (90 atoms, 2×2×2 k-mesh, 4 steps): 38 min on 16 vCPUs (AMD EPYC).", "r²SCAN+rVV10 single point with band energies, 8 runs (2 atoms): from 2 s (7×7×7 k-mesh, bands at 2 k-points) to 5 s (7×7×7 k-mesh, bands at 8 k-points) on 4 vCPUs, summing to 25 s.", "r²SCAN+rVV10 single point with band energies (90 atoms, 1 k-point, bands at 5 k-points): 8.8 min on 16 vCPUs (AMD EPYC).", "The learned potential PET-MAD, relaxations of the shaken end members, with the choice of their supercell (90 atoms): 35 s on 4 vCPUs (Intel Xeon).", "HSE06 single point with band energies, 4 runs (2 atoms, bands at 2 k-points): from 12 s (45 k-points) to 21 s (7×7×7 k-mesh) on 16 vCPUs, summing to 64 s.", "icet and the learned potential PET-MAD, search for a special quasirandom structure, and its relaxation to start DFT from (90 atoms): 42 s on 4 vCPUs (AMD EPYC).", "r²SCAN+rVV10+SOC single point with band energies, 2 runs (2 atoms, 45 k-points, bands at 2 k-points): 7 to 9 s each on 4 vCPUs (AMD EPYC).", "r²SCAN+rVV10+SOC single point with band energies (90 atoms, 1 k-point, bands at 1 k-point): 32 min on 32 vCPUs (AMD EPYC).", "HSE06 single point with unfolded bands (90 atoms, 1 k-point, bands at 2 k-points): 37 min on 32 vCPUs (AMD EPYC).", "Together these used 50 vCPU-hours.", "Its runs, timed or not, include those on its pure end members."]}}